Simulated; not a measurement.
{"formula": "AgCoCrF6", "space_group": "P-31c", "property": "effective masses", "method": {"name": "r²SCAN+U without spin–orbit coupling or phonons, as the bare bands' conductivity masses, averaged over each edge's carriers at 300 K", "program": "The DFT code and BoltzTraP2 26.3.1"}, "notes": ["A carrier's mass is the harmonic mean over directions.", "The distance to the next band is the least at one k-point, among the states within 0.1 eV of the edge.", "A density-of-states mass is that of one band with both spins which would hold as many carriers.", "Spin–orbit coupling splits a degenerate valence top, and can make the holes' density-of-states mass lighter.", "The moments are held in their order, which a real crystal may have lost at 300 K. Another order, even of nearly the same energy, can halve or double a heavy mass.", "These masses can depend strongly on the U, and with the same U two codes differed by a quarter in one of our tests. Real carriers in such a crystal may hop as small polarons, which are left out.", "Coordinates of k are in the reciprocal axes of the conventional cell.", "The remaining notes are on the crystal's structure and ground state.", "In our tests on five chlorides and bromides, the gap in r²SCAN with a U was up to 1.5 eV too narrow. We have tested no fluoride, whose gap may be several eV too narrow.", "r²SCAN+U can choose the wrong magnetic order, or give one to a crystal that really has none."], "caution": "Some of these results are doubtful; see the notes after them.", "structure": {"cell": {"a": 5.287, "c": 10.243}, "sites": [["Ag", "2b", 0, 0, 0], ["Co", "2c", "1/3", "2/3", 0.25], ["Cr", "2d", "2/3", "1/3", 0.25], ["F", "12i", 0.0185, 0.373, 0.6481]], "relaxed_in": "r²SCAN+U (U = 2.3 eV on Co and 1 eV on Cr)", "starting_structure": "a calculated one from the Alexandria database"}, "values": {"electron_mass_mₑ": 7.1, "electron_masses_by_direction_mₑ": {"in the ab plane": 8.4, "along c": 5.5}, "electron_density_of_states_mass_mₑ": 10, "effective_density_of_conduction_states_at_300_K_per_cm3": 8.3e+20, "conduction_bottom_at": "near k = (0.44, −0.22, 0.32)", "distance_to_the_next_conduction_band_of_its_spin_eV": 0.0, "distance_to_the_conduction_bottom_of_the_other_spin_eV": 0.16, "hole_mass_mₑ": 7.1, "hole_masses_by_direction_mₑ": {"in the ab plane": 10, "along c": 4.3}, "hole_density_of_states_mass_mₑ": 6.8, "effective_density_of_valence_states_at_300_K_per_cm3": 4.5e+20, "valence_top_at": "Γ", "distance_to_the_next_valence_band_of_its_spin_eV": 0.0, "distance_to_the_valence_top_of_the_other_spin_eV": 0.07}, "ground_state": {"method": "r²SCAN+U", "program": "dft", "energy_above_hull_meV_per_atom": 29, "magnetic_order": "ferromagnetic", "kind_of_order_is_decided_in_this_method": false}, "notes_on_the_results": {"notes": ["Two bands of one spin meet at the valence top, to within 5 meV.", "HSE06 puts the conduction bottom at Γ, so the electrons' masses may differ from these.", "HSE06 puts the valence top at M, so the holes' masses may differ from these.", "The remaining notes are on the crystal's structure and ground state.", "The magnetic order is undecided, since the lowest states are too close to rank with confidence.", "The gap depends on the order: in r²SCAN+U and on the same k-points, another state, with opposed spins and no net moment, has a gap that is 0.14 eV wider."], "on_the_method": {"known_error": "We have no test on magnets or on bands as narrow as its electrons' and holes', whose masses depend strongly on the functional and the U, and whose real carriers often hop as small polarons."}}, "run_times": {"this_property": ["r²SCAN+U single point with band energies, 6 runs (18 atoms, 196 k-points, spin-polarised): from 11 s (bands at 1 k-point) to 49 s (bands at 320 k-points) on 16 vCPUs (AMD EPYC), summing to 2.9 min.", "BoltzTraP2, band interpolation and Boltzmann transport (18 atoms, 16 bands, 408 irreducible k-points): 9 s on 4 vCPUs (AMD EPYC).", "Together these used 46 vCPU-minutes."]}}